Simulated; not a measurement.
{"formula": "BaGd2O4", "space_group": "Pnma", "property": "electric field gradients and quadrupole couplings", "method": {"name": "r²SCAN", "program": "dft", "known_error": "In our tests on 74 crystals, none a known magnet or with a U, 83 quadrupole couplings lay typically 10% from the measured ones, but small ones can be far off, and in four salts with nearly degenerate d orbitals Fe's Mössbauer splittings were mostly 1.6 to 3 times too large."}, "notes": ["The gradients are for atoms at rest. Vzz is the tensor's principal value of largest size. A coupling is the size of eQVzz/h, for the isotope's tabulated quadrupole moment Q (Stone, IAEA, INDC(NDS)-0833, 2021). A site's number counts its element's sites in the structure's order.", "Spin–orbit coupling is left out, which can move the gradients at and beside Gd. In our tests it moved some heavy elements' by next to nothing, and Bi's in Bi₂Se₃ by over half.", "The gradient at Gd1 and Gd2 is less sure than the known error says: in our tests on three metals, Gd's was 0.4 to 1.6 times the measured one.", "The gradients are those of the magnetic state, whose order, uneven filling of the orbitals or slight distortion can give a site a gradient or an asymmetry that the structure's symmetry forbids. Where it makes a site's atoms differ, the largest is given. An NQR line leaves out the hyperfine field of that order, which would split it.", "The remaining notes are on the crystal's structure and ground state.", "The gap in r²SCAN is typically 20 to 30% too narrow, by our tests.", "r²SCAN can choose the wrong magnetic order, or give one to a crystal that really has none."], "caution": "Some of these results are doubtful; see the notes after them.", "structure": {"cell": {"a": 10.5, "b": 3.514, "c": 12.259}, "sites": [["Ba", "4c", 0.2475, 0.25, 0.1483], ["Gd", "4c", 0.076, 0.25, 0.3887], ["Gd", "4c", 0.0773, 0.25, 0.8897], ["O", "4c", 0.071, 0.25, 0.575], ["O", "4c", 0.2897, 0.25, 0.8361], ["O", "4c", 0.3816, 0.25, 0.5187], ["O", "4c", 0.4826, 0.25, 0.2829]], "relaxed_in": "r²SCAN", "starting_structure": "a calculated one from the Materials Project"}, "values": {"sites": {"Ba": {"Vzz_1e21_V_per_m2": -8.3, "asymmetry": 0.07, "isotope": "137Ba", "quadrupole_coupling_size_MHz": 47.4, "highest_NQR_line_MHz": 23.7}, "Gd1": {"Vzz_1e21_V_per_m2": 13.9, "asymmetry": 0.19, "isotope": "155Gd", "quadrupole_coupling_size_MHz": 427, "highest_NQR_line_MHz": 215}, "Gd2": {"Vzz_1e21_V_per_m2": 9.71, "asymmetry": 0.86, "isotope": "155Gd", "quadrupole_coupling_size_MHz": 298, "highest_NQR_line_MHz": 166}, "O1": {"Vzz_1e21_V_per_m2": -1.22, "asymmetry": 0.44, "Vzz_axis": "towards a neighbouring Gd", "isotope": "17O", "quadrupole_coupling_size_MHz": 0.754, "highest_NQR_line_MHz": 0.219}, "O2": {"Vzz_1e21_V_per_m2": 1.56, "asymmetry": 0.9, "Vzz_axis": "along c", "isotope": "17O", "quadrupole_coupling_size_MHz": 0.964, "highest_NQR_line_MHz": 0.259}, "O3": {"Vzz_1e21_V_per_m2": 0.23, "asymmetry": 0.26, "Vzz_axis": "along b", "isotope": "17O", "quadrupole_coupling_size_MHz": 0.142, "highest_NQR_line_MHz": 0.042}, "O4": {"Vzz_1e21_V_per_m2": 1.95, "asymmetry": 0.37, "Vzz_axis": "at 90° to its shortest bond (to Gd)", "isotope": "17O", "quadrupole_coupling_size_MHz": 1.21, "highest_NQR_line_MHz": 0.354}}}, "ground_state": {"method": "r²SCAN", "program": "dft", "energy_above_hull_meV_per_atom": 0, "magnetic_order": "antiferromagnetic"}, "notes_on_the_results": {"notes": ["By Löwdin's projections, O1's p orbital along the axis of Vzz holds 1.67 electrons, and the two across it 1.65 each on average; O2's p orbital along the axis of Vzz holds 1.65 electrons, and the two across it 1.67 each on average; O4's p orbital along the axis of Vzz holds 1.65 electrons, and the two across it 1.66 each on average. These counts move charge from anions to cations, so they compare only between sites with like neighbours, and to about 0.03 electron. So small an imbalance says little about the gradient.", "Where the asymmetry is near 1, Vzz's sign and axis say little.", "The remaining notes are on the crystal's structure and ground state.", "An estimate puts this formula's other structure higher. It rests on a stored DFT result in the DFT code's r²SCAN."]}, "run_times": {"this_property": ["r²SCAN single point with electric field gradients (28 atoms, 108 k-points, spin-polarised): 98 s on 16 vCPUs (AMD EPYC).", "r²SCAN single point (28 atoms, 108 k-points, spin-polarised): 2.4 min on 16 vCPUs (Intel Xeon).", "Together these used 65 vCPU-minutes."]}}